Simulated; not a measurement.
{"formula": "Ti3AuN", "space_group": "Cmcm", "property": "electric field gradients and quadrupole couplings", "method": {"name": "r²SCAN", "program": "dft", "known_error": "These runs use's own PAW data, which differ from the ground state's."}, "notes": ["The gradients are for atoms at rest. Vzz is the tensor's principal value of largest size. A coupling is the size of eQVzz/h, for the isotope's tabulated quadrupole moment Q (Stone, IAEA, INDC(NDS)-0833, 2021). A site's number counts its element's sites in the structure's order.", "Spin–orbit coupling is left out, which can move the gradients at and beside Au. In our tests it moved some heavy elements' by next to nothing, and Bi's in Bi₂Se₃ by over half."], "caution": "Some of these results are doubtful; see the notes after them.", "values": {"sites": {"Ti1": {"Vzz_1e21_V_per_m2": 4.05, "asymmetry": 0.32, "isotope": "49Ti", "quadrupole_coupling_size_MHz": 24.2, "highest_NQR_line_MHz": 5.13}, "Ti2": {"Vzz_1e21_V_per_m2": 2.79, "asymmetry": 0.33, "isotope": "49Ti", "quadrupole_coupling_size_MHz": 16.6, "highest_NQR_line_MHz": 3.53}, "Au": {"Vzz_1e21_V_per_m2": 27.6, "asymmetry": 0.38, "Vzz_axis": "along a", "isotope": "197Au", "quadrupole_coupling_size_MHz": 365, "highest_NQR_line_MHz": 187}, "N": {"Vzz_1e21_V_per_m2": 0.38, "asymmetry": 0.82, "isotope": "14N", "quadrupole_coupling_size_MHz": 0.19, "highest_NQR_line_MHz": 0.182}}}, "structure": {"cell": {"a": 3.084, "b": 10.938, "c": 8.362}, "sites": [["Ti", "4c", 0, 0.0377, 0.25], ["Ti", "8f", 0, 0.3785, 0.0444], ["Au", "4c", 0, 0.7476, 0.25], ["N", "4a", 0, 0, 0]], "relaxed_in": "r²SCAN", "starting_structure": "a calculated one from the Alexandria database"}, "ground_state": {"method": "r²SCAN", "program": "dft", "energy_above_hull_meV_per_atom": 39, "magnetic_order": "none"}, "notes_on_the_results": {"notes": ["By Löwdin's projections in the DFT code, Au's d orbitals hold 9.50 electrons, and dxy + dx²−y² − (dxz + dyz)/2 − dz² is −0.07, with z along the axis of Vzz. These counts move charge from anions to cations, so they compare only between sites with like neighbours, and to about 0.03 electron. A positive imbalance makes Vzz more positive, but uneven p orbitals, which aren't counted, often outweigh it.", "The gradient at Au is less sure than the known error says. Those of linear gold(I) were 11 to 38% too small, and those of square-planar gold(III) up to 1.9 mm/s off, most of all where the measured one is near zero.", "At Ti1, Ti2 and N, a coarser mesh of k-points may change the gradient by up to a quarter, or by 0.04 × 10²¹ V/m² where it is small.", "Where the asymmetry is near 1, Vzz's sign and axis say little.", "The remaining notes are on the crystal's structure and ground state.", "The crystal lies 39 meV per atom above another structure of this formula, one from Alexandria in space group Pm-3m."]}, "run_times": {"this_property": ["r²SCAN single point with electric field gradients (10 atoms, 2,880 k-points): 3.8 min on 4 vCPUs (Intel Xeon).", "r²SCAN single point with electric field gradients on a coarser k-mesh as a check (10 atoms, 1,500 k-points): 88 s on 4 vCPUs (Intel Xeon).", "r²SCAN single point (10 atoms, 648 k-points): 44 s on 4 vCPUs (Intel Xeon).", "Together these used 24 vCPU-minutes."]}}